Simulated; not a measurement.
{"formula": "SrLuCuTeSe2", "space_group": "Cmcm", "property": "relaxed structure and formation energy", "method": {"name": "r²SCAN+rVV10", "program": "dft"}, "notes": ["A learned potential took the relaxation's first steps, and DFT finished it. No distortion of lower symmetry was looked for, except any that an order of spins or orbitals brings, so the crystal may be unstable against one.", "The values with spin–orbit coupling rest on a further run, with no atom moved. All the others leave it out.", "The hull is built from a list of measured and predicted phases of these elements, in the same method. Most of those were relaxed by a learned potential and then loosely by DFT, which in a few left the potential's cell as it was.", "In our tests the cohesive energies of 22 transition metals missed by 0.4 eV per atom on average, and a compound carries its elements' errors in proportion.", "Our list of phases has no other structure of this formula, so none was compared.", "r²SCAN+rVV10 puts Cu's and Ag's filled d levels too high, so such a compound's gap is typically 0.6 to 1.1 eV too narrow, and can close."], "structure": {"cell": {"a": 4.084, "b": 13.881, "c": 10.894}, "sites": [["Sr", "4c", 0, 0.2249, 0.25], ["Lu", "4a", 0, 0, 0], ["Cu", "4c", 0, 0.5272, 0.25], ["Te", "4c", 0, 0.9105, 0.25], ["Se", "8f", 0, 0.3702, 0.5676]], "relaxed_in": "r²SCAN+rVV10", "before_relaxation": {"source": "a calculated one from the Open Quantum Materials Database", "space_group": "Cmcm", "cell": {"a": 4.084, "b": 14.201, "c": 10.876}, "sites": [["Sr", "4c", 0, 0.2226, 0.25], ["Lu", "4a", 0, 0, 0], ["Cu", "4c", 0, 0.5257, 0.25], ["Te", "4c", 0, 0.909, 0.25], ["Se", "8f", 0, 0.3714, 0.5671]]}}, "values": {"formation_energy_eV_per_atom": -1.603, "energy_above_hull_meV_per_atom": 45, "cohesive_energy_eV_per_atom": 4.7, "band_gap_eV": 1.06, "gap_is_direct": false, "least_direct_gap_eV": 1.14, "density_g_per_cm3": 6.58, "volume_Å3_per_atom": 25.73, "magnetic_order": "none", "formation_energy_with_spin_orbit_eV_per_atom": -1.597, "band_gap_with_spin_orbit_eV": 0.97, "least_direct_gap_with_spin_orbit_eV": 1.06, "dimensions_of_bonding": 3, "is_polar": false, "nearest_neighbours_Å": {"Cu–Se": 2.45, "Cu–Te": 2.61, "Lu–Se": 2.82, "Sr–Se": 3.14}, "neighbours": {"Sr": "6 Se (4 at 3.14 and 2 at 4.00 Å), 2 Te at 3.29 Å and 2 Cu at 3.42 Å", "Lu": "4 Se at 2.82 Å and 2 Te at 2.99 Å [LuSe₄Te₂ octahedron]", "Cu": "2 Se at 2.45 Å and 2 Te at 2.61 Å [CuSe₂Te₂ tetrahedron, angles 103 to 111°]", "Te": "2 Cu at 2.61 Å (103° apart), 2 Lu at 2.99 Å and 2 Sr at 3.29 Å", "Se": "1 Cu at 2.45 Å, 2 Lu at 2.82 Å and 3 Sr (2 at 3.14 and 1 at 4.00 Å)"}, "shortest_distances_of_other_pairs_Å": {"Lu–Cu": 3.42}, "lowest_mixture_of_other_formulas": [{"formula": "SrLu2Se4", "space_group": "Pnma", "share_of_atoms": 0.583, "formation_energy_eV_per_atom": -2.214, "structure_is_from": "the Materials Project"}, {"formula": "Cu7Te4", "space_group": "P-3m1", "share_of_atoms": 0.229, "formation_energy_eV_per_atom": -0.071, "structure_is_from": "OQMD"}, {"formula": "SrTe", "space_group": "Fm-3m", "share_of_atoms": 0.167, "formation_energy_eV_per_atom": -2.04, "structure_is_from": "the Materials Project"}, {"formula": "Cu", "share_of_atoms": 0.021}], "energy_above_that_mixture_meV_per_atom": 45}, "notes_on_the_results": {"notes": ["Through its 2 Te and 6 Se, Sr shares faces with 2 Sr, edges with 4 Sr, 6 Lu and 3 Cu, and corners with 4 Lu and 4 Cu. Through its 2 Te and 4 Se, Lu shares edges with 6 Sr, 2 Lu and 4 Cu, and corners with 4 Sr and 2 Lu (Lu–Te–Lu 131°). Through its 2 Te and 2 Se, Cu shares edges with 3 Sr and 4 Lu, and corners with 4 Sr and 2 Cu (Cu–Te–Cu 103°).", "The formation energy is relative to fcc Sr (ferromagnetic in r²SCAN+rVV10, unlike the real metal; the moments lower that metal by about 8 meV per Sr atom), hcp Lu (ferromagnetic in r²SCAN+rVV10, unlike the real metal; the moments lower that metal by about 25 meV per Lu atom), fcc Cu, trigonal Te and trigonal Se.", "No moments survive from a start with parallel spins.", "The band gap is indirect, from Γ to the zone-boundary point k = (0, 1, 0). The least direct gap lies at the zone-boundary point k = (0, 1, 0). Here k is in the reciprocal axes of the conventional cell."], "on_the_method": {"known_error": "On compounds with a large volume per atom in our tests, it missed measured formation enthalpies by 0.06 eV per atom and volumes by 1.7% on average. Its competing phases and elements may have used any of our builds. Put on one zero, their energies agreed within 0.13 meV per atom in nine of ten, but about one magnetic run in fifty ended in another state."}}, "run_times": {"relaxation_and_ground_state": ["The learned potential PET-MAD, first guess at the structure, which DFT may not use (12 atoms): 13 s on 4 vCPUs (AMD EPYC).", "r²SCAN+rVV10 single point, 3 runs (12 atoms): from 13 s (24 k-points) to 40 s (48 k-points, spin-polarised) on 4 vCPUs (Intel Xeon), summing to 86 s.", "r²SCAN+rVV10 relaxation (12 atoms, 48 k-points, 6 steps): 16 s on 16 vCPUs (Intel Xeon).", "r²SCAN+rVV10 single point with band energies (12 atoms, 48 k-points, bands at 52 k-points): 12 s on 16 vCPUs (Intel Xeon).", "r²SCAN+rVV10 single point with band energies (12 atoms, 48 k-points, bands at 8 k-points): 15 s on 4 vCPUs (Intel Xeon).", "r²SCAN+rVV10+SOC single point with band energies (12 atoms, 24 k-points, bands at 9 k-points): 21 s on 16 vCPUs (Intel Xeon).", "Together these used 21 vCPU-minutes."]}}